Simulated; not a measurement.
{"formula": "TaW", "space_group": "Pm-3m", "property": "Bader charges", "method": {"name": "r²SCAN, with Bader's analysis of the density", "program": "our DFT code", "known_error": "In our tests on over 100 crystals, our DFT code's and VASP's mean charges of an element differed by 0.01 e in the median, and by about 0.3 e at most, in perchlorates, where our DFT code's match a calculation with all the electrons."}, "notes": ["A Bader charge is not an oxidation state: in a salt it's usually smaller, and in an alloy it also counts how the atoms share the space.", "Our own script averages the atoms' charges, and gives any maximum of the density on a bond between two like atoms of a non-metal or metalloid to those atoms.", "Electrons between the atoms, as in an electride, count as an atom's unless the density has a maximum there.", "The values leave out spin–orbit coupling."], "values": {"mean_charges_e": {"Ta": 0.7, "W": -0.7}, "mean_basin_volumes_Å3": {"Ta": 14.7, "W": 18.9}}, "structure": {"cell": {"a": 3.227}, "sites": [["Ta", "1a", 0, 0, 0], ["W", "1b", 0.5, 0.5, 0.5]], "relaxed_in": "r²SCAN", "starting_structure": "a calculated one from the Open Quantum Materials Database"}, "ground_state": {"method": "r²SCAN", "program": "our DFT code", "energy_above_hull_meV_per_atom": 9, "magnetic_order": "none"}, "notes_on_the_results": {"notes": ["The remaining notes are on the crystal's structure and ground state.", "The crystal lies 9 meV per atom above another structure of this formula, one from OQMD in space group Imma."]}, "run_times": {"this_property": ["Our DFT code, r²SCAN single point with Bader charges (2 atoms, 6,912 k-points): 8 s on 4 vCPUs (Intel Xeon)."]}}